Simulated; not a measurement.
{"formula": "C5H13ClN2O2S", "space_group": "P2_1/m", "property": "band gap", "method": {"name": "HSE06, without phonons or spin–orbit coupling, but for the values that name the coupling", "program": "dft", "known_error": "In our tests on crystals of molecules or rare-gas atoms, HSE06's gap was 2 to 4.6 eV narrower than our G₀W₀'s and 3.8 narrower than one measured band gap, though 0.3 above one edge of absorption."}, "structure": {"cell": {"a": 5.996, "b": 9.018, "c": 7.88, "beta": 101.17}, "sites": [["C", "2e", 0.1091, 0.25, 0.497], ["C", "4f", 0.2487, 0.6134, 0.2861], ["C", "4f", 0.3803, 0.6143, 0.1409], ["H", "2e", 0.1778, 0.25, 0.3781], ["H", "2e", 0.5685, 0.25, 0.0579], ["H", "2e", 0.8421, 0.25, 0.0264], ["H", "4f", 0.0667, 0.6021, 0.2316], ["H", "4f", 0.16, 0.1498, 0.5718], ["H", "4f", 0.3045, 0.5181, 0.368], ["H", "4f", 0.3302, 0.5177, 0.0595], ["H", "4f", 0.4368, 0.1123, 0.8109], ["O", "4f", 0.257, 0.6124, 0.6575], ["N", "2e", 0.6705, 0.25, 0.9664], ["N", "2e", 0.7036, 0.25, 0.6096], ["S", "2e", 0.8107, 0.25, 0.4313], ["Cl", "2e", 0.1928, 0.25, 0.0684]], "relaxed_in": "r²SCAN+rVV10", "starting_structure": "a measured one from the Crystallography Open Database"}, "values": {"band_gap_eV": 6.88, "gap_type": "direct", "valence_top_at": "Γ", "conduction_bottom_at": "Γ", "least_direct_gap_eV": 6.88, "band_gap_with_spin_orbit_eV": 6.88}, "ground_state": {"method": "r²SCAN+rVV10", "program": "dft", "energy_above_hull_meV_per_atom": 175, "band_gap_eV": 5.86, "magnetic_order": "none"}, "notes_on_the_results": {"notes": ["Spin–orbit coupling doesn't change the gap in r²SCAN on this structure, and so is taken not to change HSE06's."]}, "run_times": {"this_property": ["HSE06 single point with band energies (48 atoms, 12 k-points, bands at 7 k-points): 28 s on 16 vCPUs (Intel Xeon).", "r²SCAN single point (48 atoms, 24 k-points): 7 s on 4 vCPUs (AMD EPYC).", "r²SCAN single point (48 atoms, 96 k-points): 14 s on 16 vCPUs (Intel Xeon).", "r²SCAN single point with band energies, 2 runs (48 atoms, 24 k-points): 4 s (bands at 14 k-points) and 35 s (bands at 78 k-points) on 16 vCPUs.", "r²SCAN+SOC single point with band energies (48 atoms, 24 k-points, with a search for the band edges over many further k-points): 32 s on 16 vCPUs (Intel Xeon).", "Together these used 31 vCPU-minutes.", "Of these, the runs added for a study of the band edges with spin–orbit coupling (methods run: r²SCAN, r²SCAN+SOC) used 23 vCPU-minutes.", "A calculation may also rest on runs that weren't added for it."]}}